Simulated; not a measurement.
{"formula": "Gd2SiO5", "space_group": "C2/c", "property": "altermagnetism and spin splitting", "method": {"name": "r²SCAN", "program": "dft", "known_error": "Its classing of a given order agreed with a second analysis for all 137 antiferromagnets in our tests, so it is as sure as the calculated order and structure."}, "notes": ["The remaining notes are on the crystal's structure and ground state.", "The gap in r²SCAN is typically 20 to 30% too narrow, by our tests.", "r²SCAN can choose the wrong magnetic order, or give one to a crystal that really has none."], "values": {"is_altermagnet": false, "largest_spin_moment_within_a_sphere_μB": 6.85, "best_other_order_less_best_altermagnet_meV_per_magnetic_atom": -0.9}, "structure": {"cell": {"a": 14.57, "b": 6.811, "c": 10.578, "beta": 122.15}, "sites": [["Gd", "8f", 0.0369, 0.246, 0.4641], ["Gd", "8f", 0.1422, 0.1253, 0.8338], ["Si", "8f", 0.1806, 0.4102, 0.3089], ["O", "8f", 0.0181, 0.0947, 0.8978], ["O", "8f", 0.0909, 0.4966, 0.6465], ["O", "8f", 0.1186, 0.2138, 0.3174], ["O", "8f", 0.1987, 0.4367, 0.9388], ["O", "8f", 0.2049, 0.1433, 0.6729]], "relaxed_in": "r²SCAN", "starting_structure": "a calculated one from the Open Quantum Materials Database"}, "ground_state": {"method": "r²SCAN", "program": "dft", "energy_above_hull_meV_per_atom": 0, "magnetic_order": "antiferromagnetic"}, "notes_on_the_results": {"notes": ["In the calculated order, spins are opposed in all of the Gd1–Gd2 pairs at 3.45 Å and in all of the Gd2–Gd2 pairs at 3.53 Å. An element's sites are numbered as they come in the structure. The real crystal's pattern can be another.", "It isn't an altermagnet, since an inversion takes one spin's atoms to the other's, which makes the two spins' bands the same at every k-point. Of the orders that were searched, the best altermagnet lies 0.9 meV per Gd higher. That compares the best order of each sort on the structure and k-points of the search's rougher runs, and so leaves out what each gains by relaxing."]}}